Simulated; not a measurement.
{"step": "SiF4* → SiF3* + F*", "covered_by": "Cl*, 3 in the cell, or 3.1 a nm²", "face": "CsCl-type RuSi(110)", "about": "Part of a network of reactions for the thermal atomic layer deposition of RuSi on itself. The slab was cut from the crystal at rev-vdW-DF2's lattice (a = 2.931 Å), and is 6.3 Å thick, with its lowest 50% of atoms held and Ru and Si outermost. In rev-vdW-DF2 it had the lowest surface energy of 8 endings of 5 low-index faces that aren't polar, each in its smallest cell, at chemical potentials midway between those of the film's equilibria with its two neighbouring solids. In rev-vdW-DF2's tests of this slab with Cl, CO and an adatom, a finer k-mesh than the energies' moved an energy of adsorption by up to 0.03 eV (1.5%), a wider cell (where the site was the same) by 0.02 eV (1.1%), and more held layers by 0.04 eV (2.2%), where the percentages are of those energies' mean size. The film is taken to be this form of the crystal, though it may grow in another, or be amorphous.", "method": "Plane-wave PAW DFT in our DFT code. rev-vdW-DF2 made the structures and vibrations, from starts that learned potentials proposed, and r²SCAN+rVV10, optB88-vdW and RPBE are single points on those structures. optB88-vdW is close kin to rev-vdW-DF2, so their agreement shows little. RPBE has no dispersion, so it binds large fragments too weakly, to the slab and to each other. A star marks what is adsorbed. Energies are electronic, with no zero-point energy unless they say so. PET-MAD ran with D3 dispersion. The slab is Ru32Si32, with its lowest 32 atoms held, in a cell of 0.97 nm² by 25 Å, with a dipole correction. Its k-mesh is 2×2 shifted for structures and 3×3 for energies, which are extrapolated from a Gaussian smearing of 0.2 eV. Each energy had a search for lower electronic states. rev-vdW-DF2's also tested for a magnet, and the other methods have spin only where it found one. In a bond or a structure the slab's atoms are marked (s) and the layer's (l), and z is from the slab's highest atom under the layer alone. Atoms count as bonded within 1.22 times the sum of their covalent radii plus 0.1 Å, and hollows of different stacking aren't told apart. Wavenumbers are with the slab held still, so by the reduced mass the stretch of a bond to one of its atoms is too low, by up to about half where that atom is much the lighter. The layer is held still too, so the stretch of a heavy atom's bond to one of its light atoms can be several times too low. The layer's copies are spectators, and whatever the equation names is added to them. Every structure has that same count, which stay whole on the slab but are arranged anew, and its energy is taken against the layer alone, as its own search arranged it, which needn't be the lowest way. What is added can squeeze the spectators into the rest of a small cell, which can cost more than on a wide face at this coverage. Only a metal atom that is added, bare or in a complex, may bond to spectators, and not if one of its ligands is their like. Any other bond to one counts as another species, and so as another step. Whether such a layer would form, or last at a process's temperature, isn't tested here. Each reactant and product is at its lowest found, in a cell of its own with the whole layer. But SiF4* was sought by landing the free molecule, so a lower form may lie behind a barrier. A path may pass through such a form, and the values still count from the given one.", "the_layer_alone_in_rev-vdW-DF2": {"copies_by_their_bonds": {"Cl to 2 Ru and 1 Si": 3}}, "search": "The learned potential PET-MAD began 18 scans and 40 guesses with the bonds half made, tried tops in 160 further arrangements of the spectators, and refined the lowest. DFT tried 3 of its lowest paths, and a lower one may exist. Moves between sites, of the spectators too, are taken to be faster than the step.", "known_errors": ["Against 15 barriers of small molecules on Ru, Rh, Ir and NiAl, derived from measurements (three are those of functionals that match molecular beams, one of them RPBE), the mean absolute error was 0.41 eV (46% of the mean size) in rev-vdW-DF2, 0.50 (55%) in r²SCAN+rVV10, 0.35 (39%) in optB88-vdW and 0.16 (18%) in RPBE. On average rev-vdW-DF2 put the 7 from the gas 0.56 eV (77%) too low, the 5 splittings on the surface 0.29 eV (31%) too low and the 3 recombinations 0.28 eV (22%) too high. In rev-vdW-DF2, 29 differences between them of over 0.2 eV (0.87 on average) were 58% off, and 86% had the right sign. So rev-vdW-DF2 missed our pass mark (0.2 eV and 25%, with differences under 50% off and 85% right in sign). RPBE met it. Trends between faces are barely tested. No measured case had a halogen, a precursor or a large ligand, or was on Mo or a silicide.", "That check is of clean faces. Among spectators only two values were checked, water's binding among O on Ru and CO's barrier to burning among O on Rh (with 0.44 of a layer, against the measured 0.5), and the mean absolute error was 0.18 eV (20% of the mean size) in rev-vdW-DF2, 0.33 (37%) in r²SCAN+rVV10, 0.18 (21%) in optB88-vdW and 0.27 (30%) in RPBE. These are too few for a pass.", "A lower arrangement may exist. A fragment that is no step's reactant has seldom had such a start.", "Of 161 random states and tops on covered faces, a search twice as long from another seed found one lower by over 0.1 eV for 29 (18%), by 1.12 eV at most, and only a higher one for 25. It found one for 1 of the 2 that had none.", "In 14 random cases with no spin in the narrower cells, VASP's r²SCAN+rVV10 gave the saddles' heights over their two ends within 0.008 eV of this program's on average (1.0% of their mean size), and 0.04 eV at worst."], "outcome": "The top is a saddle that was converged on DFT's forces, with a negative curvature along its mode. DFT relaxations from its two sides gave the structures before and after it. Those could stop at 0.05 eV/Å, so either may be a shelf and no true minimum. It's the highest point of a path of several stages, not all of which DFT followed. The reactants are still whole on both sides of this saddle, so it only changes how they're bound. A further search went on from there towards the products, and its top lies 0.07 eV lower in rev-vdW-DF2.", "top_above_the_reactants_eV": {"covered": {"rev-vdW-DF2": 0.84, "r²SCAN+rVV10": 0.82, "optB88-vdW": 0.87, "RPBE": 1.21, "range": "0.39 eV, 42% of their mean size (0.05 eV without RPBE)"}, "clean": {"rev-vdW-DF2": 0.87, "r²SCAN+rVV10": 0.93, "optB88-vdW": 0.89, "RPBE": 1.3}}, "top_above_the_free_molecule_eV": {"covered": {"rev-vdW-DF2": 0.59, "r²SCAN+rVV10": 0.49, "optB88-vdW": 0.52, "RPBE": 1.32, "range": "0.83 eV, 114% of their mean size (0.10 eV without RPBE)", "signs": "agree"}, "clean": {"rev-vdW-DF2": 0.67, "r²SCAN+rVV10": 0.66, "optB88-vdW": 0.61, "RPBE": 1.4}}, "top_above_the_products_eV": {"covered": {"rev-vdW-DF2": 1.24, "r²SCAN+rVV10": 1.18, "optB88-vdW": 1.33, "RPBE": 1.22, "range": "0.15 eV, 12% of their mean size (0.15 eV without RPBE)"}, "clean": {"rev-vdW-DF2": 1.17, "r²SCAN+rVV10": 1.16, "optB88-vdW": 1.27, "RPBE": 1.37}}, "reaction_energy_eV": {"covered": {"rev-vdW-DF2": -0.4, "r²SCAN+rVV10": -0.36, "optB88-vdW": -0.46, "RPBE": -0.01, "range": "0.45 eV, 146% of their mean size (0.10 eV without RPBE)", "signs": "too near zero to tell"}, "clean": {"rev-vdW-DF2": -0.3, "r²SCAN+rVV10": -0.22, "optB88-vdW": -0.38, "RPBE": -0.06}}, "rise_of_the_top_from_the_clean_face_eV": {"rev-vdW-DF2": -0.08, "r²SCAN+rVV10": -0.17, "optB88-vdW": -0.09, "RPBE": -0.08, "range": "0.09 eV, 86% of their mean size (0.09 eV without RPBE)", "signs": "agree"}, "rates": {"about": "By transition-state theory, at kT/h over the highest in free energy of the top and the two sides, with no tunnelling, diffusion or count of equivalent paths. Where two fragments meet, a constant is per site, and is to be multiplied by both coverages. The adsorbate's atoms vibrate harmonically on a rigid slab, with imaginary modes and those under 50 cm⁻¹ raised to that, which understates the entropy of what is loosely bound. They leave out the layer's own vibrations and the entropy of its arrangements.", "°C": [200, 300, 400], "forward": {"rev-vdW-DF2_zero_point_change_to_the_top_eV": -0.03, "rev-vdW-DF2_prefactor_over_the_top_at_300_°C_per_s": "6.4e+11", "log10_rate_constant_per_s": {"rev-vdW-DF2": [3.2, 4.7, 5.8], "r²SCAN+rVV10": [3.4, 4.9, 6.0], "optB88-vdW": [2.9, 4.4, 5.6], "RPBE": [-0.7, 1.5, 3.0], "range": [4.1, 3.4, 3.0], "range_without_RPBE": [0.5, 0.5, 0.4]}}, "backward": {"rev-vdW-DF2_zero_point_change_to_the_top_eV": 0.0, "rev-vdW-DF2_prefactor_over_the_top_at_300_°C_per_s": "4.4e+12", "log10_rate_constant_per_s": {"rev-vdW-DF2": [-0.6, 1.7, 3.4], "r²SCAN+rVV10": [0.1, 2.3, 3.8], "optB88-vdW": [-1.5, 0.9, 2.7], "RPBE": [-0.3, 1.9, 3.5], "range": [1.6, 1.4, 1.1], "range_without_RPBE": [1.6, 1.4, 1.1]}}, "from_the_gas": {"about": "Of an ideal gas that is trapped at every collision, and then either leaves or takes this step, on 15 sites a nm². It assumes a free way to where the path begins, which may be a ready hole in the layer, so the real chance may be orders of magnitude lower.", "collisions_per_site_and_s_at_10_Pa": [7900.0, 7200.0, 6600.0], "log10_chance_per_collision_if_the_way_in_is_free": {"rev-vdW-DF2": [-9.5, -8.2, -7.3], "r²SCAN+rVV10": [-8.4, -7.4, -6.6], "optB88-vdW": [-8.7, -7.6, -6.8], "RPBE": [-17.2, -14.6, -12.7], "range": [8.8, 7.2, 6.1], "range_without_RPBE": [1.1, 0.8, 0.7]}}}, "in_rev-vdW-DF2": {"apart": {"SiF4*": "it lies clear of the slab", "F*": "F to 1 Si", "SiF3*": "Si to 1 Ru"}, "along_the_path": {"before": {"eV_against_the_top_on_the_structures_mesh": -0.79, "parting_F1–Si2_Å": 1.58, "bonded": "it lies clear of the slab"}, "top": {"eV_against_the_top_on_the_structures_mesh": 0.0, "parting_F1–Si2_Å": 1.68, "bonded": "F to 1 Ru; Si to 1 Ru"}, "after": {"eV_against_the_top_on_the_structures_mesh": -0.12, "parting_F1–Si2_Å": 1.87, "bonded": "F to 1 Ru; Si to 1 Ru"}}, "at_the_top": {"bonds_to_the_slab_Å": {"F1–Ru(s)": [2.38], "Si2–Ru(s)": [2.98]}, "own_bonds_Å": {"F1–Si2": 1.68, "Si2–F3": 1.63, "Si2–F4": 1.6, "Si2–F5": 1.6}, "bader_charge_e": -0.37, "bader_charges_e": {"F1": -0.86, "Si2": 3.05, "F3": -0.87, "F4": -0.84, "F5": -0.84}, "work_function_eV": {"the_layer_alone": 5.27, "with_it": 5.89}, "wavenumbers_cm-1": "104i 14 34 49 61 131 221 295 319 323 412 574 784 825 915", "to_the_nearest_spectators_Å": ["F3–Cl(l) 3.73", "F1–Cl(l) 3.87", "Si2–Cl(l) 4.24"], "structure_Å": "F1 0.00 0.00 2.13; Si2 1.02 1.21 2.70; F3 1.97 2.52 2.54; F4 -0.06 1.83 3.69; F5 2.05 0.23 3.44; Ru(s) -0.31 -0.46 -0.19; Ru(s) 1.32 1.83 -0.20; Cl(l) 4.58 5.09 1.87; Cl(l) -3.85 0.27 1.87; Cl(l) -0.52 5.07 1.86"}}, "notes": ["The two faces' tops are bound in unlike ways, so their difference includes a change of path.", "In RPBE the reactant lies above the free molecule at this structure, so barriers and rates from that state mean little there."], "run_times": ["a search for a fragment's layers with the learned potential PET-MAD (80 atoms): 1,948 s on 16 vCPUs (AMD EPYC).", "anneals by molecular dynamics, and relaxations with a learned potential, and not DFT (67 atoms): 134 s on one shared H100.", "relaxations with a learned potential, and not DFT (67 atoms): 1 s on one shared H100.", "rev-vdW-DF2 relaxation of a slab in our DFT code, 4 runs (67 atoms): 46 to 56 s each on 16 vCPUs (AMD EPYC).", "rev-vdW-DF2 single point on a slab in our DFT code, with a search for lower electronic states, 4 runs (67 to 72 atoms): 38 to 243 s each on 16 vCPUs (AMD EPYC, Intel Xeon).", "a search for a fragment's poses with the learned potential PET-MAD (69 atoms): 775 s on 16 vCPUs (Intel Xeon).", "a search for a step's saddles with the learned potential PET-MAD, 3 runs (69 to 72 atoms): 1,242 to 2,269 s each on 16 vCPUs (AMD EPYC, Intel Xeon).", "a search for a fragment's poses among spectators with the learned potential PET-MAD (72 atoms): 156 s on 16 vCPUs (AMD EPYC).", "rev-vdW-DF2 search for a saddle and its ends in our DFT code, with the learned potential PET-MAD choosing the steps, 2 runs (72 atoms): 603 to 837 s each on 16 vCPUs (AMD EPYC, Intel Xeon).", "r²SCAN+rVV10 single point on a slab in our DFT code, with a search for lower electronic states, 2 runs (67 to 72 atoms): 111 to 145 s each on 16 vCPUs (AMD EPYC, Intel Xeon).", "optB88-vdW single point on a slab in our DFT code, with a search for lower electronic states, 2 runs (67 to 72 atoms): 38 to 63 s each on 16 vCPUs (AMD EPYC).", "RPBE single point on a slab in our DFT code, with a search for lower electronic states, 2 runs (67 to 72 atoms): 29 to 37 s each on 16 vCPUs (AMD EPYC).", "rev-vdW-DF2 force constants of an adsorbate by finite differences in our DFT code (72 atoms): 413 s on 16 vCPUs (AMD EPYC)."]}